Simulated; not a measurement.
{"formula": "BiAlO3", "space_group": "R-3c", "property": "spin–orbit splittings at the band edges", "method": {"name": "r²SCAN with spin–orbit coupling", "program": "dft", "known_error": "In our tests on 11 semiconductors with no atom heavier than tellurium, r²SCAN's split-off energies were typically 5% under the measured ones (in Carrier and Wei, arXiv:cond-mat/0403409), while its gaps are usually too narrow, and its spin splittings have had only one test against measurement (Sakano et al., arXiv:1205.3005)."}, "notes": ["The bands, and so the gap, were made self-consistent with spin–orbit coupling, with no atom moved.", "The crystal has an inversion, which with time reversal keeps every level twofold, so no band's spins are split.", "Coordinates of k are in the reciprocal axes of the conventional cell.", "The remaining notes are on the crystal's structure and ground state.", "With spin–orbit coupling a gap in r²SCAN is usually too narrow, so it needn't be nearer the real one than the gap without."], "caution": "The crystal's structure or ground state is in some doubt; see the notes after the results.", "structure": {"cell": {"a": 5.361, "c": 12.957}, "sites": [["Bi", "6a", 0, 0, 0.25], ["Al", "6b", 0, 0, 0], ["O", "18e", 0.4424, 0, 0.25]], "relaxed_in": "r²SCAN", "starting_structure": "a calculated one from the Open Quantum Materials Database"}, "values": {"r²SCAN_gap_without_the_coupling_eV": 2.98, "r²SCAN_gap_with_the_coupling_eV": 2.45, "valence_top_at": "near k = (0, 0.29, 1.21)", "conduction_bottom_at": "zone-boundary point k = (0, 0.5, 1)", "valence_spin_splitting_meV": 0, "valence_spin_splitting_coefficient_α_eV_Å": 0, "conduction_spin_splitting_meV": 0, "conduction_spin_splitting_coefficient_α_eV_Å": 0}, "ground_state": {"method": "r²SCAN", "program": "dft", "energy_above_hull_meV_per_atom": 83, "magnetic_order": "none"}, "notes_on_the_results": {"notes": ["Without the coupling, neither edge is a threefold level that lies clear of the other bands, so no split-off energy is given.", "The remaining notes are on the crystal's structure and ground state.", "Another structure of this formula, one built by analogy with a form of BiGaO₃, in space group Pcca, lies 37 meV per atom below the crystal.", "Another structure of this formula, a measured one (COD 4002369) in space group R3c, lies 30 meV per atom below the crystal.", "Without spin–orbit coupling, a wide gap in r²SCAN of an oxide of Bi is typically within about 10% of the measured edge of absorption."]}, "run_times": {"this_property": ["r²SCAN+SOC single point with band energies (10 atoms, 108 k-points, with a search for the band edges over many further k-points): 5 s on 16 vCPUs (AMD EPYC)."]}}